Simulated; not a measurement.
{"formula": "NH4BePO4", "space_group": "Pna2_1", "property": "surface energy and band edges", "of": {"face": "(0 1 0)", "termination": "H, with O at 0.49 Å, H at 0.59 Å and N at 0.85 Å beneath it as cut"}, "method": {"name": "r²SCAN on a slab, with HSE06 for the band edges that are marked so", "program": "dft", "known_error": "In our tests on ten faces, ionisation energies were on average 0.4 eV off in HSE06 and 0.8 in r²SCAN, and up to 1.1 and 1.7 too low (MgO), and seven faces' affinities 0.3 and 0.4 eV off on average, and up to 0.9 and 1.2; the surface energy is untested."}, "notes": ["The cut parts groups that share a corner in the crystal, and leaves the bridging O on only one of them. Such a face may bond again in a way that wasn't found, and lie much lower.", "The band edges are the crystal's own, and leave out the face's states in the gap.", "The cut isn't flat, but goes round some atoms.", "The cut breaks 4.6 Be–O (1.61 Å) bonds per nm², besides 9.3 H···O (2.06 to 2.10 Å) hydrogen bonds, for the two new faces together.", "The slab is bare and stoichiometric. A learned potential (PET-OMat) chose its cut and starting positions, from which r²SCAN relaxed it, with its middle held. A reconstruction may have been missed.", "The remaining notes are on the crystal's structure and ground state.", "The gap in r²SCAN is typically 20 to 30% too narrow, by our tests."], "caution": "Some of these results are doubtful; see the notes after them.", "values": {"surface_energy_J_per_m2": 0.51, "ionisation_energy_eV": 6.71, "electron_affinity_eV": 0.81, "ionisation_energy_hse06_eV": 7.57, "electron_affinity_hse06_eV": 0.44, "gap_at_face_eV": 5.62, "filled_surface_states_above_valence_top_eV": 0.17, "empty_surface_states_below_conduction_bottom_eV": 0.11, "tensile_surface_stress_averaged_over_directions_N_per_m": -0.1, "outer_atoms_move_out_from_slab_middle_A": {"H": 0.22}}, "structure": {"cell": {"a": 8.721, "b": 8.588, "c": 4.936}, "sites": [["N", "4a", 0.0039, 0.1946, 0], ["H", "4a", 0.0068, 0.2938, 0.1146], ["H", "4a", 0.01, 0.2251, 0.8001], ["H", "4a", 0.0976, 0.8627, 0.5436], ["H", "4a", 0.0993, 0.1295, 0.0539], ["Be", "4a", 0.1748, 0.4072, 0.4858], ["P", "4a", 0.1841, 0.5855, 0.9862], ["O", "4a", 0.0104, 0.6076, 0.9929], ["O", "4a", 0.2328, 0.455, 0.1833], ["O", "4a", 0.2357, 0.5383, 0.6986], ["O", "4a", 0.2385, 0.2373, 0.5673]], "relaxed_in": "r²SCAN", "starting_structure": "a calculated one from the Materials Project", "slab": {"atoms": 132, "thickness_A": 25.8, "surface_cell": {"a": 4.94, "b": 8.72, "gamma": 90.0}}}, "ground_state": {"method": "r²SCAN", "program": "dft", "energy_above_hull_meV_per_atom": 0, "magnetic_order": "none"}, "notes_on_the_results": {"notes": ["The lowest of the face's empty states lies only 0.93 eV under the vacuum level, and so may reach well outside the face."]}, "run_times": {"this_property": ["The learned potential PET-OMat, first guess at the structure, which DFT may not use (44 atoms): 14 s on 4 vCPUs (AMD EPYC).", "The learned potential PET-OMat, screening and relaxations of candidate slabs, 4 runs: from 3.7 min (at most 128 atoms, 1 face) to 16 min (at most 200 atoms, 9 faces) on 16 vCPUs, summing to 33 min.", "r²SCAN relaxation in a fixed cell, 6 runs (8 k-points, cell with vacuum): from 25 s (88 atoms, 7 steps) to 58 s (132 atoms, 10 steps) on 16 vCPUs (AMD EPYC), summing to 4.0 min.", "r²SCAN single point, 9 runs (cell with vacuum): from 10 s (88 atoms, 3 k-points) to 42 s (132 atoms, 15 k-points) on 16 vCPUs (AMD EPYC), summing to 3.4 min.", "r²SCAN single point, 3 runs (44 atoms): from 18 s (45 k-points) to 21 s (40 k-points) on 4 vCPUs (AMD EPYC), summing to 59 s.", "r²SCAN single point with band energies, 3 runs (132 atoms, cell with vacuum): from 59 s (15 k-points, bands at 29 k-points) to 76 s (15 k-points, bands at 22 k-points) on 16 vCPUs (AMD EPYC), summing to 3.3 min.", "r²SCAN single point with band energies, 2 runs (44 atoms, bands at 1 k-point): 9 s (16 k-points) and 16 s (45 k-points) on 4 vCPUs (AMD EPYC).", "HSE06 single point (44 atoms, 16 k-points): 21 s on 16 vCPUs (AMD EPYC).", "HSE06 single point, 3 runs (88 atoms, cell with vacuum): from 48 s (3 k-points) to 75 s (6 k-points) on 16 vCPUs (AMD EPYC), summing to 3.3 min.", "Together these used 13 vCPU-hours.", "These runs were for 3 cuts of its faces together."]}}